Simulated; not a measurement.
{"formula": "MnCl2", "space_group": "R-3m", "property": "relaxed structure and ground state", "method": {"name": "vdW-DF2", "program": "VASP 6.6.1", "in_general": "The crystal is relaxed with density functional theory in VASP, a plane-wave PAW code, using vdW-DF2, a nonlocal van der Waals functional, with spin. DFT starts from a learned potential's guess (PET-MAD or PET-OMat) where that lies near the starting structure, and from the starting structure too where the guess goes far. A few collinear magnetic orders are tried wherever a moment survives, and the relaxation keeps the starting symmetry unless such an order lowers it. All this is at 0 K, for perfectly ordered crystals, without zero-point energy, spin–orbit coupling or a Hubbard U. VASP gives the energies, forces and stresses, and our own optimiser moves the atoms and the cell, with the stress corrected for the finite cutoff.", "caveats": ["This functional's exchange is a GGA's, which makes a magnetic insulator's gap far too narrow, or closes it. In our test rev-vdW-DF2 gave NiCl₂ 1.0 eV, where HSE06 gave 4.2."]}, "notes": ["This functional's exchange is a GGA's, which makes a magnetic insulator's gap far too narrow, or closes it. In our test rev-vdW-DF2 gave NiCl₂ 1.0 eV, where HSE06 gave 4.2."], "caution": "Some of these results are doubtful; see the notes after them.", "structure": {"cell": {"a": 3.783, "c": 17.763}, "sites": [["Mn", "3a", 0, 0, 0], ["Cl", "6c", 0, 0, 0.2542]], "relaxed_in": "vdW-DF2", "starting_structure": "a calculated one from the Alexandria database", "before_relaxation": {"space_group": "R-3m", "cell": {"a": 3.71, "c": 19.604}, "sites": [["Mn", "3a", 0, 0, 0], ["Cl", "6c", 0, 0, 0.263]]}}, "values": {"volume_Å3_per_atom": 24.46, "density_g_per_cm3": 2.85, "formation_energy_eV_per_atom": -1.375, "band_gap_eV": 2.05, "least_direct_gap_eV": 2.05, "magnetic_order": "antiferromagnetic", "net_spin_moment_μB_per_formula_unit": 0.0, "largest_atomic_spin_moment_μB": 4.39}, "notes_on_the_results": {"notes": ["Relaxed MnCl₂: space group R-3m, 3 atoms in the primitive cell, 24.46 Å³ per atom, 2.85 g/cm³", "Neighbours: Mn has 6 Cl at 2.60 Å [MnCl₆ octahedron, angles 87 to 93°]. Cl has 3 Mn at 2.60 Å. The shortest Mn–Mn distance is 3.78 Å.", "The strongest bonds, judged by their lengths, form layers, and the shortest contact between those is Cl–Cl at 3.80 Å.", "Formation energy: −1.375 eV per atom, from antiferromagnetic γ-Mn (space group I4/mmm, not its usual form) and Cl₂ molecules.", "Magnetism: antiferromagnetic, with no net moment. Spins are opposed in 2/3 of the Mn–Mn pairs at 3.78 Å. The spins form (110) layers 1.9 Å apart, two up and two down. The moments within atomic spheres, whose radii are about 0.4 of each atom's shortest bond and so grow with it, are Mn ±4.39, Cl ±0.04 μB.", "This is the lowest state found from nine collinear starts. On the structure relaxed from parallel spins, rougher runs with fewer k-points give the states these energies in meV per Mn, by the share of Mn–Mn pairs that are opposed: this order (2/3 at 3.80 Å, 1/3 at 6.31 Å and 1/3 at 6.58 Å), −14.8; 2/3 at 3.80 Å, 1/3 at 6.31 Å and 2/3 at 6.58 Å, −13.7; 2/3 at 3.80 Å, 2/3 at 6.31 Å and 2/3 at 6.58 Å, −12.9; none at 3.80 Å, all at 6.31 Å and none at 6.58 Å, −1.6; parallel, 0. With each relaxed and with the full k-points, this state lies 15.4 meV per Mn below parallel spins.", "By our own fit to the orders' energies, the Mn–Mn pairs at 3.80 Å favour opposed spins, yet this order has 1/3 of them parallel. So a non-collinear order, which this search leaves out, is likely to be lower.", "This order strains the crystal by up to 0.2% and shifts atoms by up to 0.02 Å, which is averaged out in the structure above.", "Band gap (vdW-DF2): 2.05 eV, direct. That is in the zone of the magnetic cell, which is 4 times as large as the crystal's primitive cell and folds its bands."]}, "run_times": {"this_calculation": ["The learned potential PET-OMat, first guess at the structure, which DFT may not use (3 atoms): 12 s on 4 vCPUs (AMD EPYC).", "VASP, vdW-DF2 single point, 13 runs (spin-polarised, light settings): from 18 s (3 atoms, 64 k-points) to 68 s (12 atoms, 16 k-points) on 16 vCPUs, summing to 7.5 min.", "The learned potential PET-OMat, finite-difference Hessian to precondition DFT's relaxation, 5 runs: from 11 s (3 atoms) to 12 s (12 atoms) on 4 vCPUs (AMD EPYC), summing to 57 s.", "VASP, vdW-DF2 relaxation, 5 runs (spin-polarised): from 66 s (3 atoms, 64 k-points, 3 steps) to 14 min (12 atoms, 64 k-points, 3 steps) on 16 vCPUs (Intel Xeon), summing to 25 min.", "VASP, vdW-DF2 single point with band energies (12 atoms, 64 k-points, bands at 131 k-points, spin-polarised): 8.9 min on 16 vCPUs (Intel Xeon).", "Together these used 11 vCPU-hours."]}}